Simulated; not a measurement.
{"formula": "C18H34MgN4O14", "space_group": "P-1", "property": "band gap", "method": {"name": "HSE06, without phonons or spin–orbit coupling, but for the values that name the coupling", "program": "dft", "known_error": "In our tests on crystals of molecules or rare-gas atoms, HSE06's gap was 2 to 4.6 eV narrower than our G₀W₀'s and 3.8 narrower than one measured band gap, though 0.3 above one edge of absorption."}, "notes": ["Coordinates of k are in the reciprocal axes of the conventional cell."], "values": {"band_gap_eV": 4.17, "gap_type": "indirect", "valence_top_at": "zone-boundary point k = (0.5, −0.5, 0)", "conduction_bottom_at": "zone-boundary point k = (0, 0.5, 0)", "least_direct_gap_eV": 4.25, "least_direct_gap_at": "zone-boundary point k = (0.5, −0.5, 0)", "band_gap_with_spin_orbit_eV": 4.17}, "structure": {"cell": {"a": 7.313, "b": 9.026, "c": 10.283, "alpha": 92.89, "beta": 94.08, "gamma": 113.22}, "sites": [["N", "2i", 0.1811, 0.9626, 0.3699], ["N", "2i", 0.2543, 0.1914, 0.5103], ["H", "2i", 0.0767, 0.6666, 0.9355], ["H", "2i", 0.11, 0.7592, 0.244], ["H", "2i", 0.1408, 0.507, 0.1199], ["H", "2i", 0.1426, 0.0221, 0.2961], ["H", "2i", 0.1865, 0.6006, 0.4174], ["H", "2i", 0.1788, 0.5973, 0.6859], ["H", "2i", 0.2312, 0.252, 0.433], ["H", "2i", 0.3188, 0.9062, 0.0445], ["H", "2i", 0.3206, 0.2549, 0.5984], ["H", "2i", 0.3264, 0.0177, 0.6909], ["H", "2i", 0.3516, 0.7815, 0.77], ["H", "2i", 0.3652, 0.6568, 0.9907], ["H", "2i", 0.3887, 0.0884, 1.0094], ["H", "2i", 0.3928, 0.4092, 0.7963], ["H", "2i", 0.4301, 0.6731, 0.6538], ["H", "2i", 0.4131, 0.5419, 0.2783], ["H", "2i", 0.4624, 0.7292, 0.1314], ["Mg", "1a", 0, 0, 0], ["C", "2i", 0.0853, 0.3789, 0.088], ["C", "2i", 0.1222, 0.2859, 0.199], ["C", "2i", 0.1611, 0.808, 0.3444], ["C", "2i", 0.1713, 0.3527, 0.9624], ["C", "2i", 0.2018, 0.7236, 0.4404], ["C", "2i", 0.2406, 0.0408, 0.4917], ["C", "2i", 0.264, 0.7993, 0.5694], ["C", "2i", 0.2824, 0.956, 0.5934], ["C", "2i", 0.3085, 0.7089, 0.6762], ["O", "2i", 0.0589, 0.1338, 0.1805], ["O", "2i", 0.1294, 0.2101, 0.9165], ["O", "2i", 0.2126, 0.3663, 0.3045], ["O", "2i", 0.2765, 0.4756, 0.9078], ["O", "2i", 0.2787, 0.9975, 0.0411], ["O", "2i", 0.4151, 0.7593, 0.0483], ["O", "2i", 0.4706, 0.3645, 0.7436]], "relaxed_in": "r²SCAN+rVV10", "starting_structure": "a measured one from the Crystallography Open Database"}, "ground_state": {"method": "r²SCAN+rVV10", "program": "dft", "energy_above_hull_meV_per_atom": 88, "band_gap_eV": 3.35, "magnetic_order": "none"}, "notes_on_the_results": {"notes": ["Spin–orbit coupling doesn't change the gap in r²SCAN on this structure, and so is taken not to change HSE06's.", "The remaining notes are on the crystal's structure and ground state.", "Its volume ends 5% smaller than in the measured structure from which it began. The calculation leaves out thermal and zero-point expansion."]}, "run_times": {"this_property": ["HSE06 single point with band energies (71 atoms, 12 k-points, bands at 6 k-points): 61 s on 32 vCPUs (Intel Xeon).", "r²SCAN single point, 2 runs (71 atoms): 7 s (18 k-points) and 16 s (72 k-points) on 16 vCPUs (AMD EPYC).", "r²SCAN single point with band energies, 2 runs (71 atoms, 18 k-points): 23 s (bands at 95 k-points) and 35 s (bands at 45 k-points) on 16 vCPUs.", "r²SCAN+SOC single point with band energies (71 atoms, 18 k-points, with a search for the band edges over many further k-points): 19 s on 16 vCPUs (AMD EPYC).", "Together these used 59 vCPU-minutes.", "Of these, the runs added for a study of the band edges with spin–orbit coupling (methods run: r²SCAN, r²SCAN+SOC) used 27 vCPU-minutes.", "A calculation may also rest on runs that weren't added for it."]}}